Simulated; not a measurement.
{"formula": "LaAs2", "space_group": "Cc", "property": "doping limits", "method": {"name": "r²SCAN supercells of the charged native defects, at one k-point, corrected for their size, and set against HSE06's band edges", "program": "VASP 6.6.1, with our DFT code for the band edges and the permittivity, and pydefect 0.10.1 for the correction", "known_error": "Where two crystals' limits differed by 0.75 eV or more, the one with the lower value had reached the higher measured carrier density in 26 of 26 p-type pairs, mostly against three oxides, and 36 of 47 n-type ones, and in wide gaps the limits can be too hopeful by 0.7 eV or more."}, "notes": ["A limit is the Fermi level at which the first of these native defects costs nothing, and says nothing of whether a dopant dissolves or is shallow."], "caution": "Some of these results are doubtful; see the notes after them.", "structure": {"cell": {"a": 12.981, "b": 14.556, "c": 9.155, "beta": 134.81}, "sites": [["La", "4a", 0, 0.0405, 0], ["La", "4a", 0.1048, 0.4584, 0.304], ["La", "4a", 0.1833, 0.2218, 0.6023], ["La", "4a", 0.3898, 0.1973, 0.2067], ["As", "4a", 0.0803, 0.1286, 0.7864], ["As", "4a", 0.2029, 0.3772, 0.0967], ["As", "4a", 0.2926, 0.1274, 0.4276], ["As", "4a", 0.3136, 0.0256, 0.6752], ["As", "4a", 0.3201, 0.3735, 0.9687], ["As", "4a", 0.3947, 0.3725, 0.6937], ["As", "4a", 0.479, 0.1188, 0.9879], ["As", "4a", 0.4858, 0.2477, 0.6289]], "relaxed_in": "r²SCAN", "starting_structure": "a measured one from the Crystallography Open Database"}, "values": {"host_band_gap_eV": 1.05, "p_type_limit_above_valence_band_eV": -0.19, "n_type_limit_below_conduction_band_eV": null, "growth_for_these_limits": "the best for each doping"}, "ground_state": {"method": "r²SCAN", "program": "our DFT code", "energy_above_hull_meV_per_atom": 0, "magnetic_order": "none"}, "notes_on_the_results": {"notes": ["The limits are from vacancies of La and As; the vacancies of whole As₃ and As₅ groups; interstitial La and As; the antisites La on As and As on La. Of the sites of La and As, only three each were calculated. Net charges are in brackets, with any spin. The elements' usual charges are no guide here, so each is taken with its electrons paired at growing charges of both signs, up to one that is too great for it, and beyond 4 only as far as its ions' full charges lead. One that involves only La keeps its usual charge, though. Unpaired electrons are tried where one of those states has a level for them. A listed state needn't be the defect's stable one anywhere in the gap, and at a high charge may include carriers that the host traps beside it. A defect that rebuilds its bonds in a way that wasn't calculated may cost less, which would make a limit too hopeful. No group was calculated as an interstitial. The supercell has 48 atoms, and its images lie 9.8 Å apart. There, at one mean-value k-point, away from Γ, VASP relaxed 152 defect structures with PBEsol, and then, with r²SCAN, each defect's best at each charge that it held. A relaxation stops, often at its first step in the second functional, once it is predicted to gain under 4 meV more in the first or 8 meV in the second, and that gain is counted. One that runs out of steps may have up to 50 meV left. The size correction (after Kumagai and Oba) uses a static permittivity of 25 to 26 by axis.", "Aligned by the mean electrostatic potential, HSE06's valence-band top lies 0.16 eV below r²SCAN's, and its conduction-band bottom 0.09 eV above r²SCAN's, whose gap is 0.80 eV with the supercell's settings. The chemical potentials are bounded by the crystal's competing phases, calculated in our DFT code with r²SCAN at 0 K. Any lower form of its own formula is ignored.", "p-type limit: −0.19 eV, counted from the valence-band top into the gap, and so inside the band. Only with the Fermi level there would interstitial As (4+, spin 1/2) cost nothing. By HSE06's edges that is too near the edge to tell whether p-type doping is hindered. This is in the growth that favours p-type doping most, with chemical potentials, counted from the elements at 0 K, of −3.64 eV for La and −0.03 eV for As, in equilibrium with solid LaAs from the Materials Project.", "In that growth, with the Fermi level at the valence-band top, the formation energies, in the order in which the donors would pin it, are 0.76 eV for interstitial As (4+, spin 1/2), 0.73 eV for interstitial As (3+), 0.90 eV for the As vacancy (3+), 0.93 eV for interstitial As (2+, spin 1/2), 2.33 eV for As on La (4+), 1.19 eV for the As vacancy (2+, spin 1/2), 1.92 eV for As on La (3+, spin 1/2), 1.37 eV for As on La (2+), 3.51 eV for the As₃ vacancy (5+), 4.33 eV for La on As (6+), 4.03 eV for La on As (5+, spin 1/2), 3.37 eV for La on As (4+), 6.43 eV for the As₅ vacancy (7+), 2.77 eV for interstitial La (3+), 3.76 eV for the As₃ vacancy (4+, spin 1/2), 0.97 eV for the As vacancy (+), 6.02 eV for the As₅ vacancy (6+, spin 1/2), 2.30 eV for La on As (2+), 3.51 eV for La on As (3+, spin 1/2), 6.16 eV for the As₅ vacancy (5+, spin 1), 1.36 eV for interstitial As (+), 1.36 eV for As on La (+, spin 1/2), 4.32 eV for the As₃ vacancy (3+), 5.89 eV for the As₅ vacancy (4+, spin 1/2), 5.58 eV for the As₅ vacancy (3+), 4.36 eV for the As₃ vacancy (2+, spin 1/2), 6.30 eV for the As₅ vacancy (2+, spin 1/2), 3.24 eV for La on As (+, spin 1/2) and 5.39 eV for the As₃ vacancy (+). Where a defect costs more at a greater charge, by these energies it never takes that charge with the Fermi level in the gap. For the As₅ vacancy (+) there is only a rough estimate from PBEsol, by which it would pin the Fermi level later. Interstitial As (4+, spin 1/2) has 4 As at 2.41 to 2.83 Å, and 2 As atoms have moved 0.8 to 0.9 Å away from it.", "n-type limit: not settled, since the whole cell rearranged around As on La (6−) and As on La (3−), which might pin first. The structures that did settle put it at −0.21 eV or more, counted from the conduction-band bottom into the gap. Only with the Fermi level at that value would the La vacancy (3−) cost nothing. This is in the same growth.", "In that growth, with the Fermi level at the conduction-band bottom, the formation energies, in the order in which the acceptors would pin it, are 0.64 eV for the La vacancy (3−), 1.56 eV for As on La (4−), 0.40 eV for the As vacancy (−), 1.26 eV for As on La (2−), 1.40 eV for the La vacancy (2−, spin 1/2), 3.79 eV for the As₃ vacancy (3−), 1.49 eV for As on La (−, spin 1/2), 1.52 eV for interstitial As (−), 6.28 eV for La on As (4−), 4.82 eV for La on As (2−), 5.73 eV for the As₃ vacancy (2−, spin 1/2), 4.64 eV for La on As (−, spin 1/2) and 5.59 eV for the As₃ vacancy (−). Where a defect costs more at a greater charge, by these energies it never takes that charge with the Fermi level in the gap. For the As₅ vacancy (−), a lower form of La on As (4−) and La on As (3−) there is only a rough estimate from PBEsol, by which each would pin the Fermi level later. Around the La vacancy (3−), its 9 nearest As (at first 3.07 to 3.26 Å away) move by up to 0.2 Å outwards and 0.1 Å inwards, and two As have formed a bond of 2.63 Å.", "The As₃ vacancy (7+) and the As₃ vacancy (6+) are left out, since each doesn't hold that charge here, and takes electrons from the valence band or from distant atoms. The As vacancy (3−), the As vacancy (2−), the As₅ vacancy (3−), interstitial As (3−) and interstitial As (2−) are left out, since each doesn't hold that charge here, and gives electrons to the conduction band or to distant atoms. Whether a defect holds a charge was tested only in PBEsol or r²SCAN, so a state that is left out might be held with the Fermi level between r²SCAN's band edge and HSE06's. The p-type limit lies beyond r²SCAN's own band edge, so such a state could pin the Fermi level sooner. A hole or an electron in a wide orbital that is made of a band's own states is taken to move with that band's edge from r²SCAN to HSE06. The formation energies above include that change, which is 0.16 eV for the As vacancy (2+, spin 1/2), 0.19 eV for the As₃ vacancy (+), 0.19 eV for the As₃ vacancy (3+), 0.09 eV for the As₃ vacancy (4+, spin 1/2), 0.09 eV for the As₅ vacancy (5+, spin 1), 0.09 eV for the As₅ vacancy (2+, spin 1/2), 0.16 eV for interstitial As (4+, spin 1/2), 0.09 eV for La on As (+, spin 1/2), 0.32 eV for As on La (2+), 0.32 eV for As on La (4+), 0.16 eV for As on La (3+, spin 1/2), 0.16 eV for the La vacancy (2−, spin 1/2), 0.09 eV for the As₃ vacancy (2−, spin 1/2), 0.37 eV for La on As (2−), 0.37 eV for La on As (4−) and 0.28 eV for La on As (−, spin 1/2).", "Another form of this crystal is 1 meV per atom lower, so this one may be unstable to a distortion that this supercell can't hold.", "The remaining notes are on the crystal's structure and ground state.", "At its size, the gap in r²SCAN is typically 20 to 40% too narrow, by our tests, and can be under half the real one."]}, "run_times": {"this_property": ["Our DFT code, r²SCAN single point (24 atoms, 16 k-points): 32 s on 4 vCPUs (Intel Xeon).", "Our DFT code, HSE06 single point with band energies (24 atoms, 3×3×3 k-mesh, bands at 3 k-points): 11 min on 32 vCPUs (Intel Xeon).", "Our DFT code, r²SCAN single point with band energies (24 atoms, 36 k-points, bands at 4 k-points): 29 s on 16 vCPUs (Intel Xeon).", "Our DFT code, r²SCAN DFPT Γ-point phonons, permittivity and Born charges with their ground state (24 atoms, 48 k-points, further k-points of its own for the field's response): 14 min on 16 vCPUs (Intel Xeon).", "pydefect, finite-size charge corrections, 199 runs: 1 to 4 s each on 4 vCPUs, summing to 7.3 min.", "Its runs, timed or not, include those on the perfect crystal, and any on an element, but not those behind its hull of competing phases."]}}